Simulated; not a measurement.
{"formula": "Ta6Si5", "space_group": "Ibam", "property": "optical response and colour of a metal", "method": {"name": "r²SCAN", "program": "dft", "known_error": "In our tests on 21 metals, its reflectance near 633 nm missed the measured one by 4 percentage points in the median, but by 19 to 28 in copper, TiN and AuAl₂, and in an earlier test by 38 in VN."}, "notes": ["The spectrum is that of independent particles, without local fields or spin–orbit coupling. The free electrons' damping isn't calculated, but taken as 0.1 eV. The transitions between bands are smeared by 0.1 eV, and their lifetimes, which would smooth peaks and dips, are left out.", "A reflectance is a flat surface's at normal incidence, and the colour is that of its mirror reflection in daylight. They and ε are means over polarisations. The film is free-standing and has that mean ε, and the sunlight is AM1.5G. The sphere is far smaller than the wavelength, and a value for a range is a mean over photon energy.", "The lowest plasmon is taken as the first energy at which ε₁ rises through zero with an ε₂ under 2, or under 5 if that zero is sharp. The strongest peak of energy loss can lie far higher. Over 8 eV ε₁ often grazes zero, so the plasmon can be many eV wide, and another zero could have counted. Its energy hasn't been tested against measurement."], "values": {"unscreened_plasma_energy_of_free_electrons_eV": 2.71, "least_unscreened_plasma_energy_over_polarisations_eV": 2.15, "polarisation_of_plasmon_and_onset": "along c", "lowest_plasmon_eV": 21.14, "interband_onset_eV": null, "reflectance_percent": {"450 nm": 48, "550 nm": 48, "633 nm": 51, "650 nm": 52}, "permittivity_at_633_nm": {"ε1": 2.6, "ε2": 19}, "interband_ε2": {"0.5 eV": 86, "0.75 eV": 48, "1 eV": 41, "1.25 eV": 32, "1.5 eV": 28, "2 eV": 19, "3 eV": 18, "5 eV": 12}, "colour_CIELAB": {"L*": 75, "a*": 3, "b*": 0, "C*": 3}, "sunlight_absorbed_by_an_opaque_piece_percent": 44, "daylight_through_a_10_nm_film_percent": 25, "width_of_hyperbolic_range_eV": 0.0, "absorption_of_a_small_sphere_in_water_um2_per_um3": {"400 to 700 nm": 12, "700 to 1350 nm": 4.8}, "mean_interband_ε2_from_800_to_2500_nm": 43}, "structure": {"cell": {"a": 7.856, "b": 16.719, "c": 5.181}, "sites": [["Ta", "8g", 0, 0.3102, 0.25], ["Ta", "8j", 0.1156, 0.1448, 0], ["Ta", "8j", 0.2481, 0.4355, 0], ["Si", "4a", 0, 0, 0.25], ["Si", "8j", 0.0867, 0.5626, 0], ["Si", "8j", 0.203, 0.7856, 0]], "relaxed_in": "r²SCAN", "starting_structure": "a calculated one from the Open Quantum Materials Database"}, "ground_state": {"method": "r²SCAN", "program": "dft", "energy_above_hull_meV_per_atom": 91, "magnetic_order": "none"}, "notes_on_the_results": {"notes": ["The free electrons' plasma energy is 2.71 eV (2.7 along a, 2.1 along b and 3.2 along c). The plasmon is given for light polarised along c, where the crystal conducts best. That polarisation's ε₁ first rises through zero at 1.30 eV, but with an ε₂ of 29 that is too damped to count as a plasmon. The lowest zero that is sharp, or has little loss, is the plasmon at 21.14 eV.", "For light polarised along c, the ε₂ of the transitions between bands is already over 1 at 0.3 eV, the lowest energy that is looked at, so no onset is given. A clear window, in which it stays under 1 just above the plasmon, is looked for only where the plasmon lies under 5 eV.", "At 633 nm, depending on the polarisation, it reflects 51% along a, 49% along b and 53% along c, a contrast of 4 points.", "The absorption of a small sphere of it in water has no strong, clear peak between 0.5 and 5 eV, but rises to 38 μm² per μm³ by 5 eV. The sphere's plasmon needs ε₁ near −3.5 and a small ε₂.", "From 5.12 eV to 6.54 eV, ε₁ is negative for one polarisation and positive for another, and that is the widest of several such stretches. But to count as hyperbolic it has to be larger in size than ε₂ in both, and no such range is 0.05 eV wide. Within that stretch it comes nearest at 6.08 eV, where ε is 0.86 + 11i along a, 1.1 + 13i along b and −0.98 + 12i along c."]}, "run_times": {"this_property": ["r²SCAN single point with independent-particle optics (22 atoms, 200 k-points, 100-point k-mesh for the optics, 263 bands, k·p interpolation between the k-points): 65 s on 16 vCPUs (AMD EPYC)."]}}